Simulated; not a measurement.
{"formula": "Pd6B", "space_group": "C2/c", "property": "relaxed structure and formation energy", "method": {"name": "r²SCAN", "program": "dft", "known_error": "On alloys and other crystals with few anions or none in our tests, it missed measured formation enthalpies by 0.05 eV per atom and volumes by 1.5% on average. Its competing phases and elements may have used one too. Put on one zero, their energies agreed within 0.13 meV per atom in nine of ten, but about one magnetic run in fifty ended in another state."}, "notes": ["A learned potential took the relaxation's first steps, and DFT finished it. No distortion of lower symmetry was looked for, except any that an order of spins or orbitals brings, so the crystal may be unstable against one.", "The hull is built from a list of measured and predicted phases of these elements, in the same method. Most of those were relaxed by a learned potential and then loosely by DFT, which in a few left the potential's cell as it was.", "In our tests the cohesive energies of 22 transition metals missed by 0.4 eV per atom on average, and a compound carries its elements' errors in proportion.", "The states at the Fermi level are averaged over about 0.1 eV.", "A label such as Pd1 counts that element's sites, in the structure's order.", "The relaxed crystal is itself among the listed phases, one from the Materials Project."], "values": {"formation_energy_eV_per_atom": -0.201, "energy_above_hull_meV_per_atom": 0, "cohesive_energy_eV_per_atom": 4.6, "band_gap_eV": 0.0, "states_at_fermi_level_per_eV_per_atom": 0.55, "unenhanced_sommerfeld_coefficient_mJ_per_K2_per_mol_of_atoms": 1.29, "density_g_per_cm3": 10.99, "volume_Å3_per_atom": 14.02, "magnetic_order": "none", "dimensions_of_bonding": 3, "is_polar": false, "nearest_neighbours_Å": {"Pd–B": 2.05}, "neighbours": {"Pd1": "1 B at 2.06 Å and 12 Pd at 2.79 to 2.92 Å", "Pd2": "1 B at 2.05 Å and 12 Pd at 2.81 to 2.91 Å", "Pd3": "1 B at 2.06 Å and 12 Pd at 2.78 to 2.92 Å", "B": "6 Pd (2 at 2.05 and 4 at 2.06 Å) [BPd₆ octahedron]"}, "lowest_mixture_of_other_formulas": [{"formula": "Pd16B3", "space_group": "C2/c", "share_of_atoms": 0.905, "formation_energy_eV_per_atom": -0.217, "structure_is_from": "the Materials Project"}, {"formula": "Pd", "share_of_atoms": 0.095}], "energy_above_that_mixture_meV_per_atom": -5}, "structure": {"cell": {"a": 4.942, "b": 8.535, "c": 9.442, "beta": 99.8}, "sites": [["Pd", "8f", 0.1171, 0.0823, 0.1226], ["Pd", "8f", 0.1278, 0.4122, 0.1221], ["Pd", "8f", 0.1285, 0.2469, 0.6224], ["B", "4e", 0, 0.5818, 0.25]], "relaxed_in": "r²SCAN", "before_relaxation": {"source": "a calculated one from the Materials Project", "space_group": "C2/c", "cell": {"a": 4.95, "b": 8.552, "c": 9.447, "beta": 99.98}, "sites": [["Pd", "8f", 0.1165, 0.0829, 0.1226], ["Pd", "8f", 0.128, 0.4125, 0.1221], ["Pd", "8f", 0.1287, 0.2463, 0.6225], ["B", "4e", 0, 0.5824, 0.25]]}}, "notes_on_the_results": {"notes": ["The formation energy is relative to fcc Pd (ferromagnetic in r²SCAN, unlike the real metal; the moments lower it by about 10 meV per atom) and α-rhombohedral B.", "Another structure of this formula, one from the Materials Project in space group Fddd, lies 1 meV per atom above the crystal, which counts as a tie, and has nearly the same volume.", "No lower state came from starting with parallel spins."]}, "run_times": {"relaxation_and_ground_state": ["The learned potential PET-MAD, first guess at the structure, which DFT may not use (14 atoms): 10 s on 4 vCPUs (AMD EPYC).", "r²SCAN single point, 4 runs (14 atoms): from 17 s (48 k-points, spin-polarised) to 35 s (144 k-points, spin-polarised, light settings) on 4 vCPUs (Intel Xeon), summing to 90 s.", "r²SCAN single point (14 atoms, 500 k-points): 33 s on 16 vCPUs (Intel Xeon).", "r²SCAN relaxation (14 atoms, 216 k-points, 7 steps): 4 s on one H100 GPU.", "r²SCAN relaxation (14 atoms, 500 k-points, 4 steps): 1.7 min on 4 vCPUs (Intel Xeon).", "r²SCAN single point with band energies (14 atoms, 256 k-points, bands at 358 k-points): 4 s on one H100 GPU.", "Together these used 22 vCPU-minutes and 7 s of an H100."]}}